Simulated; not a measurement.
{"formula": "PdCuAsO", "space_group": "P4/nmm", "property": "lattice thermal conductivity", "of": {"temperature_K": 600}, "method": {"name": "the phonons' Boltzmann equation with three-phonon, four-phonon and isotope scattering but none by electrons or spins, and wave-like tunnelling between branches, on forces from r²SCAN", "program": "The DFT code, phono3py 4.13 and FourPhonon 1.3, with our own scripts for the force constants", "known_error": "In our tests near 300 K, some in PBEsol, crystals that were too anharmonic for this method or had imaginary modes came out at 0.3 to 4 times the measured value."}, "notes": ["The crystal is taken as perfectly ordered, and any mixing of its elements on one kind of site, as in a solid solution, would usually lower the conductivity, and greatly if their masses differ widely.", "The supercells' electrons are smeared by 0.2 eV, which weakens any anomaly that comes from the Fermi surface.", "Wavevectors q are in the reciprocal axes of the conventional cell."], "caution": "Some of these results are doubtful; see the notes after them.", "values": {"conductivity_W_per_m_K": null}, "structure": {"origin_choice": 2, "cell": {"a": 3.914, "c": 8.674}, "sites": [["Pd", "2a", 0.75, 0.25, 0], ["Cu", "2c", 0.25, 0.25, 0.4692], ["As", "2c", 0.25, 0.25, 0.1727], ["O", "2b", 0.75, 0.25, 0.5]], "relaxed_in": "r²SCAN", "starting_structure": "a calculated one from the Open Quantum Materials Database"}, "ground_state": {"method": "r²SCAN", "program": "dft", "energy_above_hull_meV_per_atom": 310, "magnetic_order": "antiferromagnetic"}, "notes_on_the_results": {"notes": ["The conductivity isn't settled, since in displacements as large as thermal motion's at 600 K the cubic forces are 34.1% of the harmonic ones, and we trust force constants of the lattice at rest only up to 30%. The fitted force constants give no imaginary phonon.", "Its phonons' widths are on average 9.0% of their frequencies, where we trust this perturbation theory only up to 8%. The solution itself came to 2.02 W/(m K), as a mean over directions. That and the figures below may be far off, and count as no values. In our tests, crystals that were too anharmonic mostly came out at 0.4 to 0.9 times their measured conductivities, but CuI at 4 times. The force constants were fitted to the forces in 48 randomly displaced supercells, without the long-range forces of Born charges, which need a gap.", "By direction, the solution came to 2.74 W/(m K) in the plane of a and b, and 0.58 along c.", "The forces are those of the antiferromagnetic state that was calculated, at 0 K. Its spins then have less symmetry than the crystal, so the fit averages the force constants over their domains, and misses the harmonic forces by 2.2%. Heat that the spins carry is left out, and so is their scattering of phonons. That scattering would lower the lattice's part, above all where the spins are disordered. In r²SCAN the crystal has no gap, or one of under 0.1 eV. Heat that electrons carry, which is most of a good metal's, is left out, and so is their scattering of phonons. In our test, InAs, InSb and black phosphorus, whose calculated gaps are under 0.1 eV, came within 13% of their measured conductivities. Cu, TiC and θ-TaN came within 15% of the lattice's part in published calculations that have that scattering, but W was 4 times as high. Al was about 2 to 3.5 times as high as published even without it. TiN, HfN, TaC and NbC, which were checked for their high values, were 4 to 9 times as high as published lattice parts.", "The heat capacity is 2.43 MJ/(m³ K). In displacements as large as classical thermal motion's, the cubic forces are 34% of the harmonic ones. The strongest bonds set that figure, which says little of a loosely held atom. Over all the modes, most of which carry little heat, the phonons' widths are on average 9.0% of their frequencies. Four-phonon collisions make 28% of the scattering of those that carry the heat.", "Half of the heat is carried by phonons below 60 cm⁻¹, and nine tenths below 230, in a spectrum that reaches 521. Half is carried by free paths of over 3.8 nm, in modes that hold 3.6% of the heat capacity. Half is carried by phonons that are faster than 2.5 km/s, and half by those that live longer than 1.6 ps. These medians follow whichever modes still carry the heat, so more scattering can raise them. Those figures are of the mean over directions. In the worst one, half of the heat is carried by modes that hold 0.09% of the heat capacity, and the carriers' velocities have a median component that way of 1.1 km/s, and their lifetimes a median of 12 ps. In the best, those are 2.2%, 2.3 km/s and 1.2 ps.", "By frequency, in steps of 50 cm⁻¹ from zero, the shares of the heat are 38, 24, 13, 11, 6, 2 and 1%, with 5% above 350. By branch, counted from the lowest at each wavevector, the first 6 carry 15, 10, 12, 17, 7 and 3%, and the other 18 together 36%.", "These are the 8 modes with the largest shares of the heat on this mesh of 1,183 wavevectors, each with its number of equivalent wavevectors, its frequency, speed and lifetime, and their joint share: branch 3 at q = (1/13, 0, 3/7), ×8, 33 cm⁻¹, 3.2 km/s, 24 ps, 3.2%; branch 1 at q = (1/13, 0, 0), ×4, 7 cm⁻¹, 1.2 km/s, 130 ps, 2.0%; branch 4 at q = (2/13, 0, 3/7), ×8, 57 cm⁻¹, 3.8 km/s, 9.2 ps, 1.8%; branch 4 at q = (2/13, 0, 1/7), ×8, 58 cm⁻¹, 3.7 km/s, 9.1 ps, 1.6%; branch 4 at q = (2/13, 0, 2/7), ×8, 58 cm⁻¹, 3.8 km/s, 8.4 ps, 1.6%; branch 4 at q = (1/13, 0, 2/7), ×8, 35 cm⁻¹, 2.9 km/s, 14 ps, 1.5%; branch 4 at q = (1/13, 0, 1/7), ×8, 37 cm⁻¹, 2.7 km/s, 14 ps, 1.4%; branch 2 at q = (1/13, 1/13, 1/7), ×8, 19 cm⁻¹, 2.3 km/s, 12 ps, 1.1%. The modes nearest Γ also stand for the longer waves that the mesh misses, so their shares, and those of the lowest frequencies, depend on the mesh. The four-phonon rates are sampled at random, so the lifetime and share of a mode that is scattered mostly that way can be far off.", "It would be 46% higher without four-phonon scattering, the same with one isotope of each element, and 5% lower by relaxation times, which treat every collision as resisting the flow. Tunnelling between modes gives 12% of it, or 0.25 W/(m K), which is left out of the shares of the heat above. Our own correction for the longest sound waves, which phono3py's mesh samples poorly, gives 4% of the conductivity. In grains of 100 nm, whose walls scatter every phonon, it is 1.80 W/(m K), or 89% as much. That includes 0.25 W/(m K) of tunnelling, which was calculated again with the walls' scattering added to the modes' widths. Of the heat in those grains, tunnelling aside, half is carried below 73 cm⁻¹ and nine tenths below 239, and the lowest three branches carry 34%. With tunnelling, the conductivity within such a grain is 2.49 W/(m K) along a, 2.49 along b and 0.41 along c. Tunnelling isn't calculated again for the mean values without four-phonon scattering and with one isotope of each element, but is held at 0.25 W/(m K).", "By the fitted force constants, the lowest optical mode at Γ is 28 cm⁻¹, moving the atoms mostly perpendicular to c, with 56% of its kinetic energy on Cu, 18% on Pd, 13% on O and 12% on As; and the lowest mode of the waves that double the cell, at Z, is 15 cm⁻¹, moving the atoms mostly perpendicular to c, with 59% of its kinetic energy on Pd and 41% on As. Under 40 cm⁻¹ the fit can be off by tens of cm⁻¹, and can hide a weak instability. A mode can be low because its atoms are heavy, so these shares needn't show which atom is held most loosely.", "At 600 K its phonons are strongly damped. Heat then also shifts their frequencies, which is left out, and can change the value by a third or more.", "A separate calculation of its harmonic spectrum, by frozen waves, found no imaginary mode at its own wavevectors.", "The remaining notes are on the crystal's structure and ground state.", "Only some starts reach its moments, and DFT often gives such a metal moments that the real one lacks, so this one's may not be real."]}, "run_times": {"this_property": ["Drawing of randomly displaced supercells: 1 s on 4 vCPUs (AMD EPYC).", "r²SCAN single point, 52 runs (spin-polarised): from 57 s (48 atoms, 36 k-points) to 4.0 min (80 atoms, 24 k-points) on 16 vCPUs, summing to 2.0 h.", "phono3py and FourPhonon, phonon Boltzmann transport with three-phonon scattering and randomly sampled four-phonon processes, after a fit of force constants to given forces (8 atoms, 1,183 three-phonon q-points): 2.5 min on 16 vCPUs (Intel Xeon).", "Together these used 33 vCPU-hours."]}}